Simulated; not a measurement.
{"formula": "Y2RuZn", "space_group": "Fm-3m", "property": "Mössbauer parameters", "of": {"nucleus": "99Ru"}, "method": {"name": "r²SCAN", "program": "dft", "known_error": "In our tests its isomer shifts missed 11 measured ones by 0.06 mm/s on average, of a range of 1.9."}, "notes": ["The parameters are for atoms at rest. Velocities are for the γ ray of 89.4 keV.", "The isomer shift is against Ru metal, from the density at the nucleus by a straight line that is fitted to the measured shifts of 11 sites. Four of those are complex ions, which we calculated in salts of our own choice."], "structure": {"cell": {"a": 6.934}, "sites": [["Y", "8c", 0.25, 0.25, 0.25], ["Ru", "4a", 0, 0, 0], ["Zn", "4b", 0.5, 0.5, 0.5]], "relaxed_in": "r²SCAN", "starting_structure": "a calculated one from the Open Quantum Materials Database"}, "values": {"sites": {"Ru": {"isomer_shift_mm_per_s": 0.05, "quadrupole_coupling_mm_per_s": 0}}}, "ground_state": {"method": "r²SCAN", "program": "dft", "energy_above_hull_meV_per_atom": 29, "magnetic_order": "none"}, "notes_on_the_results": {"notes": ["By Löwdin's projections, Ru's d orbitals hold 7.61 electrons. These counts move charge from anions to cations, so they compare only between sites with like neighbours, and to about 0.03 electron.", "The remaining notes are on the crystal's structure and ground state.", "The crystal lies 29 meV per atom above another structure of this formula, one from OQMD in space group P4/mmm."]}, "run_times": {"this_property": ["r²SCAN single point with electric field gradients, 2 runs (4 atoms): 18 s (17×17×17 k-mesh) and 32 s (23×23×23 k-mesh) on 4 vCPUs (Intel Xeon).", "r²SCAN single point (4 atoms, 14×14×14 k-mesh): 12 s on 4 vCPUs (Intel Xeon).", "Together these used 4.1 vCPU-minutes."]}}